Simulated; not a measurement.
{"formula": "ZrHg", "space_group": "P4/mmm", "property": "phonon-limited electrical resistivity", "method": {"name": "An attempt at harmonic phonons and their coupling to the electrons by linear response in r²SCAN, without spin–orbit coupling, and then at the Boltzmann equation, whose result our own script scales to the converged plasma energy", "program": "dft", "known_error": "In our tests it gave 0.35 to 1.6 times the measured resistivities of 37 compounds, and typically 0.85 times."}, "notes": ["Spin fluctuations are left out, and if they are strong here they would add to the resistivity. Spin–orbit coupling is left out, which may matter with Hg.", "The remaining notes are on the crystal's structure and ground state.", "r²SCAN can give a metal moments that are too large, or that the real one lacks, and can choose the wrong order."], "caution": "Some of these results are doubtful; see the notes after them.", "structure": {"cell": {"a": 3.18, "c": 4.223}, "sites": [["Zr", "1a", 0, 0, 0], ["Hg", "1d", 0.5, 0.5, 0.5]], "relaxed_in": "r²SCAN", "starting_structure": "a measured one from the Crystallography Open Database"}, "values": {"resistivity_300K_microohm_cm": null}, "ground_state": {"method": "r²SCAN", "program": "dft", "energy_above_hull_meV_per_atom": 0, "magnetic_order": "antiferromagnetic", "kind_of_order_is_decided_in_this_method": false}, "notes_on_the_results": {"notes": ["No value is given. The ground state has moments, which a run in PBEsol didn't keep, and this calculation is of the crystal without them.", "The run's numbers follow all the same. They may be far off.", "The DFT code relaxed the crystal again in r²SCAN, where its volume is 0.9% smaller and its cell's proportions change by 2%. Linear response gave its harmonic phonons and their coupling to the electrons, on a mesh that stands for a supercell 12 Å wide. The electrons' smearing of 0.4 eV, with which the phonons were calculated, can hide a weak charge-density wave. For the sums over the Fermi surface, the phonons and their coupling were interpolated onto a much denser mesh.", "By the Boltzmann equation, phonons give a perfect crystal 20.9 μΩ cm at 300 K, as the inverse of its mean conductivity. It is 17.2 in the plane of a and b, and 36.0 along c.", "Carriers, in r²SCAN: a plasma energy of 5.59 eV, 0.93 states per eV per atom at the Fermi level, and a root mean square speed of 0.52 × 10⁶ m/s. The plasma energy is a root mean square over directions. It is 6.23 in the plane of a and b, and 4.02 along c.", "Scattering: λ = 0.54, and λ_tr = 0.57 with each collision counted by how much it turns the current. Half of λ_tr comes from phonons under 11.9 meV. The lifetime, by Drude's formula, is 7.51 fs.", "In μΩ cm, the resistivity is 1207 λ_tr over the square of the plasma energy in eV, times 0.98 for how fully 300 K excites the phonons, and times 0.98 for the rest: the current favours the states that scatter least, and the bands change within kT of the Fermi level. With only the temperature and the phonons' excitation changed, as in Ziman's formula, it rises by 0.349% per K at 300 K, and falls to 3.99 μΩ cm at 77 K, where that formula errs high. Half of the resistivity at 77 K comes from phonons under 10.2 meV.", "The mean free path, weighted by the current, is 5.06 nm. A square wire 8 nm wide along a, the best of three directions at right angles, would have 23.0 μΩ cm, if its walls scatter every electron diffusely. Wires in other directions may differ: in our two tests on cubic metals, they gave up to 7% more in NiAl, and about twice as much in ReO₃.", "By Drude's formula, the resistivity is scaled from the plasma energy on the Fermi surface's mesh to the converged one. The mean free path isn't scaled, and its change with the mesh isn't given. With an eighth of the points on the mesh for the Fermi surface, the resistivity comes out within 1%, and the wire's differs by under 1%. The full mesh's density of states is within 3% of the converged one. The phonons' own mesh wasn't refined.", "The remaining notes are on the crystal's structure and ground state.", "Learned potentials relaxed some other structures of this formula and put them higher, and DFT didn't calculate them, so one may still be lower.", "The magnetic order is undecided, since the lowest states are too close to rank with confidence.", "In its magnetic order, a distortion strains the crystal by up to 1.3% and shifts atoms by up to 0.02 Å, which is averaged out in the structure that is given."]}, "run_times": {"this_property": ["r²SCAN single point (2 atoms, 192 k-points): 5 s on 4 vCPUs (Intel Xeon).", "r²SCAN relaxation, 2 runs (2 atoms, 5 steps): 7 s (1,936 k-points) and 16 s (4,840 k-points) on 4 vCPUs.", "r²SCAN DFPT electron–phonon coupling with its ground state, Boltzmann resistivity and Eliashberg equations (2 atoms, 864 k-points, 32-point q-mesh, 16,384-point fine k- and q-mesh): 4.9 min on 16 vCPUs (Intel Xeon).", "Together these used 80 vCPU-minutes."]}}